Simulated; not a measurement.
{"formula": "SrHfS3", "space_group": "Pnma", "property": "point defect", "of": {"defect": "N on S's site", "site": ["S", "4c", 0.4823, 0.25, 0.5941]}, "method": {"name": "HSE06 supercell at one k-point, with the atoms held where r²SCAN left them after a search in PBEsol, and corrected for its size", "program": "VASP 6.6.1, with our DFT code for the band gap and the permittivities, and pydefect 0.10.1 for the correction", "known_error": "Only two deep acceptors' levels were checked, which were 0.06 and 0.13 eV deeper than measured."}, "notes": ["Only the nearest neighbours are listed, so longer bonds may be left out.", "The remaining notes are on the crystal's structure and ground state.", "The gap in r²SCAN is typically 20 to 30% too narrow, by our tests.", "With spin–orbit coupling a gap in r²SCAN is usually too narrow, so it needn't be nearer the real one than the gap without."], "caution": "Some of these results are doubtful; see the notes after them.", "structure": {"cell": {"a": 7.088, "b": 9.746, "c": 6.741}, "sites": [["Sr", "4c", 0.0768, 0.25, 0.4768], ["Hf", "4a", 0, 0, 0], ["S", "4c", 0.4823, 0.25, 0.5941], ["S", "8d", 0.1981, 0.548, 0.694]], "relaxed_in": "r²SCAN", "starting_structure": "a calculated one from the Materials Project"}, "values": {"host_band_gap_eV": 2.32, "stable_charges": [3, -1], "transition_levels": [{"charges": "+3/-1", "above_valence_band_eV": 0.52, "below_conduction_band_eV": 1.81}]}, "ground_state": {"method": "r²SCAN", "program": "our DFT code", "energy_above_hull_meV_per_atom": 7, "magnetic_order": "none"}, "notes_on_the_results": {"notes": ["Charges from +3 to −1 were calculated, in a supercell of 60 atoms whose images lie 9.8 Å apart. There, at one mean-value k-point, away from Γ, VASP relaxed 17 defect structures with PBEsol, and then, with r²SCAN, the best at each charge that the defect held. A relaxation stops, often at its first step in the second functional, once it is predicted to gain under 4 meV more in the first or 8 meV in the second, and that gain is counted. One that runs out of steps may have up to 50 meV left. The size correction (after Kumagai and Oba) uses a static permittivity of 36 to 40 by axis. Of two sites it is on the one that is lowest at a charge of −1, by 0.46 eV in PBEsol. Its other charges were started only there, and on another site its levels may differ.", "VASP then ran HSE06 on six of the defect's structures and on the perfect cell, with the atoms held. Those are the states that were stable in r²SCAN or might become so, and the hybrid hasn't tested any other charge. The valence-band top is the perfect cell's highest level, moved by r²SCAN's step from its k-point to the true top, and the gap of 2.3 eV is HSE06's by our DFT code. These values leave out spin–orbit coupling, which narrows the ground state's gap by 0.11 eV.", "As the Fermi level rises through the gap, the defect's charge goes from +3 to −1. (+3/−1) lies 0.52 eV above the valence-band top and 1.81 eV below the conduction-band bottom. It takes more than one electron at once (negative U), and there the charge +2 lies 0.26 eV higher, +1 lies 0.44 eV higher and 0 lies 0.37 eV higher.", "Counting from the valence-band top, the study from r²SCAN's energies, in the same gap, has (+3/−1) at 0.41 eV.", "At a charge of −1, it has 2 Hf at 2.01 Å and 2 Sr at 2.85 to 2.88 Å, where S had 2 Hf at 2.52 Å and 2 Sr at 2.97 Å. At a charge of +3, it has 1 S at 1.62 Å, 1 Hf at 2.07 Å and 2 Sr at 2.83 to 3.15 Å, where S had 2 Hf at 2.52 Å and 2 Sr at 2.97 Å (of which 1 Hf is now 3.17 Å away), and lies 0.3 Å off the site, and one S atom has moved 2.1 Å towards the defect's site, and two S have formed a bond of 2.17 Å.", "At a charge of +2, HSE06 leaves a force of 0.7 eV/Å, net of any in the perfect cell, on an atom of a localised state that misses being stable by 0.26 eV, so that state might gain up to some tenths of an eV by relaxing.", "The remaining notes are on the crystal's structure and ground state.", "The crystal lies 7 meV per atom above another structure of this formula, one from OQMD in space group Pnma too but with its atoms arranged differently."]}, "run_times": {"this_property": ["Our DFT code, r²SCAN single point (20 atoms, 24 k-points): 33 s on 4 vCPUs (AMD EPYC).", "Our DFT code, HSE06 single point with band energies (20 atoms, 24 k-points, bands at 5 k-points): 4.3 min on 16 vCPUs (AMD EPYC).", "Our DFT code, r²SCAN single point with band energies (20 atoms, 54 k-points, bands at 4 k-points): 37 s on 4 vCPUs (AMD EPYC).", "Our DFT code, r²SCAN DFPT Γ-point phonons, permittivity and Born charges with their ground state (20 atoms, 36 k-points, further k-points of its own for the field's response): 3.1 min on 16 vCPUs (AMD EPYC).", "pydefect, finite-size charge corrections, 31 runs: 2 to 3 s each on 4 vCPUs, summing to 73 s.", "Its runs, timed or not, include those on the perfect crystal, and the semilocal search for the defect's structures."]}}